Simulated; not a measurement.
{"series": "surface segregation, as the crystal changes (dopant: As; its sublattice: anion sites; face: (110); cover: none)", "what_changes": "the crystal", "about": "These values are gathered from the members' own records, and the series may have further members that aren't given here. A pair of members is compared in the methods that have both. The methods disagree on it if two put it in opposite orders, each by more than any stated margin, and it's otherwise too close to tell if one is within that margin. Signs are counted likewise. A percentage is null where the mean size is within the margin. Agreement between methods doesn't show that they're right.", "quantities": [{"quantity": "the segregation energy from a deep layer to the lowest site in the outermost layer of the atoms that it replaces, with any cover left in place, in eV", "methods_and_checks": ["Plane-wave PAW DFT on slabs in the DFT code, with no zero-point terms. The structures were relaxed with r²SCAN+rVV10, and any other method is a single point on those. This sort of step missed our check against measurements. Against 6 measured segregation enthalpies on Si(001) and Ge(001), r²SCAN+rVV10 was off by 0.29 eV on average (53% of their mean size), and too low in 4. On the same structures the error was 0.30 eV (53%) in HSE06-D3(BJ), 0.26 eV (47%) in rev-vdW-DF2, 0.28 eV (51%) in RPBE. Of 9 differences over 0.3 eV between those cases, r²SCAN+rVV10 had the right sign in 8, and was off by 0.39 eV (72%) on average. The references are all one laboratory's, from growth that may not have reached equilibrium, and no compound was checked. RPBE has no dispersion term, so can put a state that dispersion binds, as it does a large adsorbed molecule, far too high. The methods' agreement is therefore also counted without it. "], "members": [{"member": "AlSb", "r²SCAN+rVV10": 0.11, "HSE06-D3(BJ)": 0.06, "rev-vdW-DF2": 0.14, "RPBE": 0.13, "ωB97M-V": 0.08}, {"member": "GaP", "r²SCAN+rVV10": -0.27, "HSE06-D3(BJ)": -0.24, "rev-vdW-DF2": -0.31, "RPBE": -0.31, "ωB97M-V": -0.24}, {"member": "GaSb", "r²SCAN+rVV10": 0.07, "HSE06-D3(BJ)": 0.02, "rev-vdW-DF2": 0.11, "RPBE": 0.11}, {"member": "InP", "r²SCAN+rVV10": -0.23, "HSE06-D3(BJ)": -0.21, "rev-vdW-DF2": -0.26, "RPBE": -0.27, "ωB97M-V": -0.22}, {"member": "InSb", "r²SCAN+rVV10": 0.11, "HSE06-D3(BJ)": 0.06, "rev-vdW-DF2": 0.13, "RPBE": 0.13, "ωB97M-V": 0.06}], "agreement": {"margin": 0.03, "all methods but RPBE": {"on_each_member's_sign": {"agree": 4, "disagree": 0, "too_close_to_tell": 1}, "on_each_pair's_order": {"agree": 6, "disagree": 0, "too_close_to_tell": 4}}, "all methods": {"on_each_member's_sign": {"agree": 4, "disagree": 0, "too_close_to_tell": 1}, "on_each_pair's_order": {"agree": 6, "disagree": 0, "too_close_to_tell": 4}}, "HSE06-D3(BJ) against r²SCAN+rVV10": {"on_each_member's_sign": {"agree": 4, "disagree": 0, "too_close_to_tell": 1}, "on_each_pair's_order": {"agree": 8, "disagree": 0, "too_close_to_tell": 2}, "mean_difference": -0.02, "mean_absolute_difference_as_percent_of_the_mean_size": 25.3, "mean_absolute_difference_in_changes_between_members_as_percent_of_their_mean_size": 20.9}, "rev-vdW-DF2 against r²SCAN+rVV10": {"on_each_member's_sign": {"agree": 5, "disagree": 0}, "on_each_pair's_order": {"agree": 7, "disagree": 0, "too_close_to_tell": 3}, "mean_difference": 0.004, "mean_absolute_difference_as_percent_of_the_mean_size": 20.3, "mean_absolute_difference_in_changes_between_members_as_percent_of_their_mean_size": 20.0}, "ωB97M-V against r²SCAN+rVV10": {"on_each_member's_sign": {"agree": 4, "disagree": 0}, "on_each_pair's_order": {"agree": 4, "disagree": 0, "too_close_to_tell": 2}, "mean_difference": -0.01, "mean_absolute_difference_as_percent_of_the_mean_size": 16.7, "mean_absolute_difference_in_changes_between_members_as_percent_of_their_mean_size": 18.9}, "RPBE against r²SCAN+rVV10": {"on_each_member's_sign": {"agree": 5, "disagree": 0}, "on_each_pair's_order": {"agree": 7, "disagree": 0, "too_close_to_tell": 3}, "mean_difference": 0.0, "mean_absolute_difference_as_percent_of_the_mean_size": 20.3, "mean_absolute_difference_in_changes_between_members_as_percent_of_their_mean_size": 20.0}}}, {"quantity": "the segregation energy from a deep layer to the lowest site in the second outermost layer of the atoms that it replaces, with any cover left in place, in eV", "methods_and_checks": ["Plane-wave PAW DFT on slabs in the DFT code, with no zero-point terms. The structures were relaxed with r²SCAN+rVV10, and any other method is a single point on those. This sort of step missed our check against measurements. Against 6 measured segregation enthalpies on Si(001) and Ge(001), r²SCAN+rVV10 was off by 0.29 eV on average (53% of their mean size), and too low in 4. On the same structures the error was 0.30 eV (53%) in HSE06-D3(BJ), 0.26 eV (47%) in rev-vdW-DF2, 0.28 eV (51%) in RPBE. Of 9 differences over 0.3 eV between those cases, r²SCAN+rVV10 had the right sign in 8, and was off by 0.39 eV (72%) on average. The references are all one laboratory's, from growth that may not have reached equilibrium, and no compound was checked. RPBE has no dispersion term, so can put a state that dispersion binds, as it does a large adsorbed molecule, far too high. The methods' agreement is therefore also counted without it. "], "members": [{"member": "AlSb", "r²SCAN+rVV10": -0.04, "HSE06-D3(BJ)": -0.06, "rev-vdW-DF2": -0.02, "RPBE": -0.03, "ωB97M-V": -0.05}, {"member": "GaP", "r²SCAN+rVV10": -0.01, "HSE06-D3(BJ)": 0.0, "rev-vdW-DF2": -0.03, "RPBE": -0.03, "ωB97M-V": -0.01}, {"member": "GaSb", "r²SCAN+rVV10": -0.05, "HSE06-D3(BJ)": -0.06, "rev-vdW-DF2": -0.02, "RPBE": -0.02}, {"member": "InP", "r²SCAN+rVV10": -0.01, "HSE06-D3(BJ)": 0.0, "rev-vdW-DF2": -0.02, "RPBE": -0.02, "ωB97M-V": -0.01}, {"member": "InSb", "r²SCAN+rVV10": -0.03, "HSE06-D3(BJ)": -0.04, "rev-vdW-DF2": -0.01, "RPBE": 0.0, "ωB97M-V": -0.05}], "agreement": {"margin": 0.03, "all methods but RPBE": {"on_each_member's_sign": {"agree": 0, "disagree": 0, "too_close_to_tell": 5}, "on_each_pair's_order": {"agree": 0, "disagree": 0, "too_close_to_tell": 10}}, "all methods": {"on_each_member's_sign": {"agree": 0, "disagree": 0, "too_close_to_tell": 5}, "on_each_pair's_order": {"agree": 0, "disagree": 0, "too_close_to_tell": 10}}, "HSE06-D3(BJ) against r²SCAN+rVV10": {"on_each_member's_sign": {"agree": 2, "disagree": 0, "too_close_to_tell": 3}, "on_each_pair's_order": {"agree": 2, "disagree": 0, "too_close_to_tell": 8}, "mean_difference": -0.004, "mean_absolute_difference_as_percent_of_the_mean_size": null, "mean_absolute_difference_in_changes_between_members_as_percent_of_their_mean_size": null}, "rev-vdW-DF2 against r²SCAN+rVV10": {"on_each_member's_sign": {"agree": 0, "disagree": 0, "too_close_to_tell": 5}, "on_each_pair's_order": {"agree": 0, "disagree": 0, "too_close_to_tell": 10}, "mean_difference": 0.008, "mean_absolute_difference_as_percent_of_the_mean_size": null, "mean_absolute_difference_in_changes_between_members_as_percent_of_their_mean_size": null}, "ωB97M-V against r²SCAN+rVV10": {"on_each_member's_sign": {"agree": 1, "disagree": 0, "too_close_to_tell": 3}, "on_each_pair's_order": {"agree": 0, "disagree": 0, "too_close_to_tell": 6}, "mean_difference": -0.0075, "mean_absolute_difference_as_percent_of_the_mean_size": null, "mean_absolute_difference_in_changes_between_members_as_percent_of_their_mean_size": null}, "RPBE against r²SCAN+rVV10": {"on_each_member's_sign": {"agree": 0, "disagree": 0, "too_close_to_tell": 5}, "on_each_pair's_order": {"agree": 0, "disagree": 0, "too_close_to_tell": 10}, "mean_difference": 0.008, "mean_absolute_difference_as_percent_of_the_mean_size": null, "mean_absolute_difference_in_changes_between_members_as_percent_of_their_mean_size": null}}}]}